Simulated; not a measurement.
{"formula": "AgVF5", "space_group": "C2/c", "property": "orbital make-up of the electronic states", "method": {"name": "r²SCAN+U (U = 1 eV on V), with Löwdin's projections of the states", "program": "our DFT code", "known_error": "In our tests on eleven compounds of Cr to Ni, VASP's U, which acts on other orbitals than our DFT code's, gave the d states 1 to 9 points more of the valence edge, in one made the lowest empty state another band's, and moved the d states' centre up by up to 0.4 eV and the anion's p down by up to 0.6 in the five where those were compared, while another choice of orbitals often changes a share by 10 to 60% of itself."}, "notes": ["Our DFT code projects the states on free atoms' orbitals, made orthogonal by Löwdin's method, and our own script averages over energy, so counts and shares are approximate.", "A shell's centre is the mean energy of the middle 80% of its filled states, over all its element's atoms, and its marks are the means around their 10% and 90% points. Its count includes its share of the bonds, so a formally empty shell has one too.", "What a shell has below the lowest energy that is counted, as in the 2s bands of N, O and F, is left out, so its count can be short.", "Energies are from the valence-band top, and states are counted down to −12 eV. A shell may have gaps between its marks, so its centre is a mean and needn't be a level. Weight in a distant band can pull a mark far out, and the centre too.", "The U lowers the filled states of the shell that it acts on and raises the empty ones, so these figures depend on its size.", "The shares of the highest filled and the lowest empty state are means over any states that are degenerate with them. Those within 0.3 eV can differ, since a flatter band nearby can outweigh that state.", "The rest of the states lies in shells that aren't named, such as most elements' outer s, or in no orbital, as between the atoms. Most metals' empty p shells aren't projected on, so their neighbours' counts and shares take in part of that weight.", "The remaining notes are on the crystal's structure and ground state.", "In our tests on five chlorides and bromides, the gap in r²SCAN with a U was up to 1.5 eV too narrow. We have tested no fluoride, whose gap may be several eV too narrow.", "r²SCAN+U can choose the wrong magnetic order, or give one to a crystal that really has none.", "A U can give moments to a compound with one d electron that really has none, as it does the metal SrVO₃, and VO₂, whose ions really pair."], "caution": "The crystal's structure or ground state is in some doubt; see the notes after the results.", "values": {"filled_shells": {"Ag 4d": {"electrons_per_atom": 9.9, "centre_eV": -1.01, "lower_mark_eV": -2.3, "upper_mark_eV": -0.4}, "V 3d": {"electrons_per_atom": 2.7, "centre_eV": -4.57, "lower_mark_eV": -6.9, "upper_mark_eV": -0.8}, "F 2p": {"electrons_per_atom": 5.5, "centre_eV": -4.81, "lower_mark_eV": -6.5, "upper_mark_eV": -3.4}}, "shares_within_0.3_eV_of_the_valence_band_top_percent": {"Ag 4d": 64, "F 2p": 22, "V 3d": 13, "the rest": 1}, "shares_within_0.3_eV_of_the_conduction_band_bottom_percent": {"V 3d": 78, "F 2p": 18, "Ag 4d": 2, "the rest": 2}, "shares_of_the_highest_filled_state_percent": {"Ag 4d": 55, "F 2p": 25, "V 3d": 18, "the rest": 1}, "shares_of_the_lowest_empty_state_percent": {"V 3d": 81, "F 2p": 18, "the rest": 2}}, "structure": {"cell": {"a": 7.625, "b": 8.066, "c": 7.473, "beta": 118.1}, "sites": [["Ag", "4a", 0, 0, 0], ["V", "4b", 0, 0.5, 0], ["F", "4e", 0, 0.4363, 0.25], ["F", "8f", 0.0462, 0.2913, 0.9612], ["F", "8f", 0.2265, 0.0378, 0.3585]], "relaxed_in": "r²SCAN+U (U = 1 eV on V)", "starting_structure": "a guess, made by putting other elements into another crystal's structure, and relaxing or resizing it with learned potentials"}, "ground_state": {"method": "r²SCAN+U", "program": "our DFT code", "energy_above_hull_meV_per_atom": 0, "magnetic_order": "antiferromagnetic"}, "notes_on_the_results": {"notes": ["The remaining notes are on the crystal's structure and ground state.", "The electrons with a U may settle in several states, and this is the lowest that a search found in this cell."]}, "run_times": {"this_property": ["Our DFT code, r²SCAN+U single point with density of states (14 atoms, 180 k-points, 1,089-point k-mesh for the density of states, spin-polarised): 2.7 min on 16 vCPUs (AMD EPYC)."]}}